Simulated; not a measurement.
{"subject": "A step of wet etching: the Si–Si bond of SiF₃–SiH(SiH₃)₂, attacked in water by OH⁻, with 3 further water molecules", "context": "The cluster is a free molecule that stands for one site of silicon, with no lattice to hold it. The etchant is met in TMAH, KOH and ammonia baths. Clusters and etchants are crossed systematically, so this needn't be a workable etch, and one step's rate isn't a film's etch rate.", "cluster_smiles": "F[Si:1](F)(F)[SiH:2]([SiH3])[SiH3]", "etchant_smiles": "[OH-:3]", "numbered_atoms": "1 is the centre, 2 leaves it, and 3 or an atom like it attacks. Protons on N, O, S and halogens are free to move, so the names are of the starting forms.", "total_charge": -1, "method": {"search": "A learned potential (OrbMol-v2), with a correction for the solvent that we fitted to DFT, searched at random for the complexes, intermediates and saddles, with protons passing directly or by way of the other molecules. It kept only paths on which the named etchant breaks the named bond, though a water may bind the centre too, and which leave the cluster's other bonds whole. So an attack by another of the molecules, on another bond or on a capping group may be faster. Most of that search ran on a quicker network that we taught to copy the potential, which then refined the lowest. All structures are closed shells, so no path by way of radicals, or of the solid's own electrons and holes, was searched.", "structures_and_vibrations": "B3LYP-D4 in PySCF, in a C-PCM continuum of water with SMD's radii (but at least 2 Å for metals), then converged the lowest candidates, followed each saddle downhill to both its ends by relaxations in short steps, and gave the vibrations, by differences of its forces. Its basis is def2-SVP on H to F, and def2-TZVP on heavier atoms without the main groups' f functions, with diffuse functions on N, chalcogens and halogens. Every structure, vibration and energy here is from DFT or beyond. ", "energies": "Final energies are single points by PySCF, in the def2-TZVPD basis with density fitting, in SMD's continuum of water at 25 °C, with SMD18's radii for Br and I and at least 2 Å for each metal. Elements past Kr have def2's scalar-relativistic core potentials, and there is no other relativity, no spin–orbit coupling and no counterpoise correction. The second continuum is C-PCM, with 1.2 times the van der Waals radii (1.32 Å for H, and at least 2.4 Å for metals) and no surface tensions. The values in a vacuum are on the same structures. There most ions with two or more negative charges don't bind their last electrons, which only the basis holds in. CCSD(T) is a composite estimate of its basis limit in a vacuum, with ωB97M-V's solvation energy added: Hartree–Fock in quadruple zeta, MP2's correlation extrapolated from triple and quadruple zeta (both by PySCF), and Psi4's DLPNO-CCSD(T) less its local MP2 in triple zeta, with its normal cut-offs, but for a tight one on pairs and looser ones on triples. The bases are jun-cc-pV(n+d)Z for H, B to F and Al to Cl, cc-pwCVnZ for the d block, and aug-cc-pwCVnZ less its highest diffuse shell for the heavier p block, with core potentials from Cu on. The d block's outer cores and the heavier p block's d shells are correlated, and other cores are frozen. On 14 small reactions of ours, the local approximation was 0.014 eV (0.6% of their mean size) from canonical CCSD(T) on average, and at most 0.04 eV (3%), and bound every complex a little too weakly.", "charges_and_bond_orders": "Charges, Wiberg's bond orders (both in intrinsic atomic orbitals) and frontier levels are ωB97M-V's in SMD. Atoms are numbered by their lines in that point's own structure, and angles are in degrees.", "free_energies": "A free energy adds to each method's energy the zero-point and thermal terms of a rigid rotor and harmonic oscillator, with Grimme's free-rotor entropy for soft modes, at 1 mol/L. Each state is the lowest arrangement that was found for it, with no symmetry number or entropy of conformers, so values are for one bond. Changes of conformer and of hydrogen bonds, the moves of protons away from an intermediate's centre or within the reactants' and products' complexes, and a metal's uptake of water are all taken to be fast.", "barriers_and_rates": "The barrier is the largest rise in free energy along the path, from the separate reactants, their complex, or any intermediate that is reached before that rise's top. B3LYP-D4, with estimated thermal terms, judges which minima off the path are so reached. But where such a minimum seemed deep enough to raise the barrier, and its way in lay within about 30 kJ/mol of that top, ωB97M-V at 25 °C settles it for all methods. Every method's barrier is along the path that is lowest by ωB97M-V, which needn't be its own lowest. Rates are Eyring's, with no tunnelling or recrossing. The continuum is that of pure water at 25 °C at every temperature, which is a rough stand-in for a hot or concentrated bath, and its own entropy is counted in the energy. Bringing molecules together costs a gas's entropy here, so a barrier from the separate reactants probably grows too fast with temperature, by roughly 15 kJ/mol in 100 K, and these rates give no reliable activation energy."}, "known_errors": "These calculations missed their check against measurements, in every method. On 31 measured rates of molecules in water, ωB97M-V's barriers are 13 kJ/mol (17%) off on average, which is over a hundredfold in rate. It orders 49 of 53 clearly different pairs of molecules' rates rightly, but its differences are about as far off as the measured ones are large. Against 19 etch rates of Si, Ge and their compounds, each taken as one site's barrier, it's 27 kJ/mol (30%) off, and orders only 16 of 21 clear pairs rightly, so it doesn't predict selectivities. Its 22 activation energies are 30 kJ/mol (51%) too low on average. No molecule tested an oxidation, fluoride's attack on Si, or any bond of Si or Ge but Si–O, and nothing tested HfO₂, ZrO₂, a low-k film or any III–V compound but AlN. For Si–Si and Si–H bonds, ωB97M-V's barriers are 4 kJ/mol (5%) off on average against five etch rates of silicon, in baths with no oxidant. Water's own path also runs in such a bath, so a barrier above water's doesn't mean that this etchant slows the step. In our own tests, three new searches in place of the one, with an earlier and less thorough way of following them up, moved 102 barriers by 4 kJ/mol (6%) on average, 13 of them by over 10, and by at most 26. Converging and vibrating the structures again in a triple-zeta basis on every atom moved 21 smaller cases' barriers by 1.2 kJ/mol (1.4%) on average, and by at most 4. The forces leave out the grid's response. Adding it, on a finer grid, moved 34 structures' free energies by 0.3 kJ/mol on average (0.4% of a typical barrier), and by at most 3.", "separate_reactants": {"about": "The zero of every level is the cluster alone at 1 mol/L, and the etchant together with its waters at 1 mol/L, each in the continuum.", "cluster": {"centre": "Si2", "centre's_charge": 1.71, "centre's_neighbours": [{"atoms": "Si2–Si5", "group": "SiH(Si)(Si), which leaves", "length_ang": 2.321, "bond_order": 0.93, "charge": -0.08}, {"atoms": "Si2–F1", "group": "F", "length_ang": 1.605, "bond_order": 0.64, "charge": -0.58, "hydrogen_bonds_accepted": 0, "angle_from_the_leaving_atom": 113}, {"atoms": "Si2–F3", "group": "F", "length_ang": 1.605, "bond_order": 0.65, "charge": -0.57, "hydrogen_bonds_accepted": 0, "angle_from_the_leaving_atom": 114}, {"atoms": "Si2–F4", "group": "F", "length_ang": 1.605, "bond_order": 0.65, "charge": -0.57, "hydrogen_bonds_accepted": 0, "angle_from_the_leaving_atom": 114}], "highest_filled_eV": -10.146, "lowest_empty_eV": 0.851}, "etchant_with_its_waters": {"molecules": "OH⁻ + 3 H₂O", "highest_filled_eV": -9.85}}, "mechanism": "associative: the centre takes a new group, and the bond breaks afterwards", "lowest_path_found": [{"point": "held point 1", "what": "No lower saddle was found for this part, in which Si2–O9 forms and H21 moves from O9 to O10. In its place this is the structure relaxed with Si2–O9 held apart, from which DFT falls to the bonded side when it's let go.", "force_left_on_that_bond_eV_per_ang": 0.1, "free_energy_at_25_C_kJ_per_mol": {"ωB97M-V": 30.6, "PBE0-D3(BJ)": 37.2, "r²SCAN-D4": 30.4, "LC-ωPBE-D3(BJ)": 35.6, "ωB97M-V in C-PCM": 35.6}, "energy_without_thermal_terms_by_ωB97M-V_kJ_per_mol": -31.3, "centre": "Si2", "centre's_charge": 1.7, "centre's_neighbours": [{"atoms": "Si2–Si5", "group": "SiH(Si)(Si), which leaves", "length_ang": 2.323, "bond_order": 0.93, "charge": -0.06}, {"atoms": "Si2–F1", "group": "F", "length_ang": 1.609, "bond_order": 0.64, "charge": -0.58, "hydrogen_bonds_accepted": 0, "angle_from_the_leaving_atom": 113}, {"atoms": "Si2–F3", "group": "F", "length_ang": 1.608, "bond_order": 0.64, "charge": -0.57, "hydrogen_bonds_accepted": 0, "angle_from_the_leaving_atom": 116}, {"atoms": "Si2–F4", "group": "F", "length_ang": 1.606, "bond_order": 0.65, "charge": -0.57, "hydrogen_bonds_accepted": 0, "angle_from_the_leaving_atom": 115}, {"atoms": "Si2–O9", "group": "OH₂", "length_ang": 3.367, "bond_order": 0, "charge": -0.84, "hydrogen_bonds_accepted": 0, "angle_from_the_leaving_atom": 63}]}, {"point": "intermediate 1", "what": "an adduct", "molecules": "Si₄H₈OF₃⁻ + 3 H₂O", "free_energy_at_25_C_kJ_per_mol": {"ωB97M-V": -75.8, "PBE0-D3(BJ)": -67.7, "r²SCAN-D4": -72.7, "LC-ωPBE-D3(BJ)": -71.3, "ωB97M-V in C-PCM": -80.7}, "energy_without_thermal_terms_by_ωB97M-V_kJ_per_mol": -151.5, "centre": "Si2", "centre's_charge": 1.69, "centre's_neighbours": [{"atoms": "Si2–Si5", "group": "SiH(Si)(Si), which leaves", "length_ang": 2.349, "bond_order": 0.84, "charge": -0.1}, {"atoms": "Si2–F1", "group": "F", "length_ang": 1.655, "bond_order": 0.58, "charge": -0.61, "hydrogen_bonds_accepted": 0, "angle_from_the_leaving_atom": 123}, {"atoms": "Si2–F3", "group": "F", "length_ang": 1.738, "bond_order": 0.46, "charge": -0.66, "hydrogen_bonds_accepted": 0, "angle_from_the_leaving_atom": 88}, {"atoms": "Si2–F4", "group": "F", "length_ang": 1.72, "bond_order": 0.48, "charge": -0.66, "hydrogen_bonds_accepted": 0, "angle_from_the_leaving_atom": 92}, {"atoms": "Si2–O8", "group": "OH", "length_ang": 1.673, "bond_order": 0.7, "charge": -0.9, "hydrogen_bonds_accepted": 1, "angle_from_the_leaving_atom": 122}], "imaginary_modes_counted_as_real_per_cm": ["11i"]}, {"point": "saddle 1", "what": "Between the two ends of its descents, Si2–Si5 breaks.", "unstable_mode_per_cm": "79i", "that_mode_mostly_changes": ["Si2–Si5"], "free_energy_at_25_C_kJ_per_mol": {"ωB97M-V": -24.8, "PBE0-D3(BJ)": -16.3, "r²SCAN-D4": -23.2, "LC-ωPBE-D3(BJ)": -0.4, "ωB97M-V in C-PCM": -30.8}, "energy_without_thermal_terms_by_ωB97M-V_kJ_per_mol": -97.1, "centre": "Si2", "centre's_charge": 2.03, "centre's_neighbours": [{"atoms": "Si2–Si5", "group": "SiH(Si)(Si), which leaves", "length_ang": 3.212, "bond_order": 0.19, "charge": -0.42}, {"atoms": "Si2–F1", "group": "F", "length_ang": 1.601, "bond_order": 0.63, "charge": -0.57, "hydrogen_bonds_accepted": 0, "angle_from_the_leaving_atom": 72}, {"atoms": "Si2–F3", "group": "F", "length_ang": 1.6, "bond_order": 0.63, "charge": -0.57, "hydrogen_bonds_accepted": 0, "angle_from_the_leaving_atom": 81}, {"atoms": "Si2–F4", "group": "F", "length_ang": 1.62, "bond_order": 0.6, "charge": -0.6, "hydrogen_bonds_accepted": 0, "angle_from_the_leaving_atom": 170}, {"atoms": "Si2–O8", "group": "OH", "length_ang": 1.59, "bond_order": 0.86, "charge": -0.93, "hydrogen_bonds_accepted": 0, "angle_from_the_leaving_atom": 87}]}, {"point": "intermediate 2", "what": "an intermediate with the bond broken and a new group on the centre", "molecules": "SiHOF₃ + Si₃H₇⁻ + 3 H₂O", "free_energy_at_25_C_kJ_per_mol": {"ωB97M-V": -40.1, "PBE0-D3(BJ)": -36.4, "r²SCAN-D4": -44.1, "LC-ωPBE-D3(BJ)": -16.8, "ωB97M-V in C-PCM": -46.2}, "energy_without_thermal_terms_by_ωB97M-V_kJ_per_mol": -106.3, "centre": "Si2", "centre's_charge": 2.12, "centre's_neighbours": [{"atoms": "Si2–Si5", "group": "SiH(Si)(Si), which leaves", "length_ang": 4.463, "bond_order": 0, "charge": -0.45}, {"atoms": "Si2–F1", "group": "F", "length_ang": 1.59, "bond_order": 0.65, "charge": -0.57, "hydrogen_bonds_accepted": 0, "angle_from_the_leaving_atom": 63}, {"atoms": "Si2–F3", "group": "F", "length_ang": 1.593, "bond_order": 0.65, "charge": -0.58, "hydrogen_bonds_accepted": 0, "angle_from_the_leaving_atom": 169}, {"atoms": "Si2–F4", "group": "F", "length_ang": 1.591, "bond_order": 0.65, "charge": -0.57, "hydrogen_bonds_accepted": 0, "angle_from_the_leaving_atom": 81}, {"atoms": "Si2–O8", "group": "OH", "length_ang": 1.577, "bond_order": 0.89, "charge": -0.95, "hydrogen_bonds_accepted": 0, "angle_from_the_leaving_atom": 74}], "imaginary_modes_counted_as_real_per_cm": ["6i"]}, {"point": "saddle 2", "what": "Between the two ends of its descents, H19 moves from O8 to O10.", "unstable_mode_per_cm": "437i", "that_mode_mostly_changes": ["O10–H19", "O8–H19"], "free_energy_at_25_C_kJ_per_mol": {"ωB97M-V": -35.4, "PBE0-D3(BJ)": -34.1, "r²SCAN-D4": -43.5, "LC-ωPBE-D3(BJ)": -12.3, "ωB97M-V in C-PCM": -39.6}, "energy_without_thermal_terms_by_ωB97M-V_kJ_per_mol": -100.4, "note": "By ωB97M-V, with the thermal terms, it lies under a neighbouring minimum, and so is no barrier from that side.", "centre": "Si2", "centre's_charge": 2.1, "centre's_neighbours": [{"atoms": "Si2–Si5", "group": "SiH(Si)(Si), which leaves", "length_ang": 4.478, "bond_order": 0, "charge": -0.43}, {"atoms": "Si2–F1", "group": "F", "length_ang": 1.596, "bond_order": 0.64, "charge": -0.58, "hydrogen_bonds_accepted": 0, "angle_from_the_leaving_atom": 80}, {"atoms": "Si2–F3", "group": "F", "length_ang": 1.596, "bond_order": 0.64, "charge": -0.58, "hydrogen_bonds_accepted": 0, "angle_from_the_leaving_atom": 67}, {"atoms": "Si2–F4", "group": "F", "length_ang": 1.598, "bond_order": 0.64, "charge": -0.58, "hydrogen_bonds_accepted": 0, "angle_from_the_leaving_atom": 172}, {"atoms": "Si2–O8", "group": "OH", "length_ang": 1.568, "bond_order": 0.93, "charge": -0.98, "hydrogen_bonds_accepted": 1, "angle_from_the_leaving_atom": 71}], "other_changing_bonds": [{"atoms": "O8–H19", "length_ang": 1.169, "bond_order": 0.45}, {"atoms": "O10–H19", "length_ang": 1.245, "bond_order": 0.38}]}, {"point": "intermediate 3", "what": "an intermediate with the bond broken and a new group on the centre", "molecules": "SiOF₃⁻ + Si₃H₇⁻ + H₃O⁺ + 2 H₂O", "free_energy_at_25_C_kJ_per_mol": {"ωB97M-V": -22.5, "PBE0-D3(BJ)": -22.8, "r²SCAN-D4": -32.3, "LC-ωPBE-D3(BJ)": -0.7, "ωB97M-V in C-PCM": -25.9}, "energy_without_thermal_terms_by_ωB97M-V_kJ_per_mol": -94.8, "centre": "Si2", "centre's_charge": 2.06, "centre's_neighbours": [{"atoms": "Si2–Si5", "group": "SiH(Si)(Si), which leaves", "length_ang": 4.727, "bond_order": 0, "charge": -0.4}, {"atoms": "Si2–F1", "group": "F", "length_ang": 1.604, "bond_order": 0.62, "charge": -0.59, "hydrogen_bonds_accepted": 0, "angle_from_the_leaving_atom": 105}, {"atoms": "Si2–F3", "group": "F", "length_ang": 1.604, "bond_order": 0.62, "charge": -0.58, "hydrogen_bonds_accepted": 0, "angle_from_the_leaving_atom": 58}, {"atoms": "Si2–F4", "group": "F", "length_ang": 1.607, "bond_order": 0.62, "charge": -0.59, "hydrogen_bonds_accepted": 0, "angle_from_the_leaving_atom": 149}, {"atoms": "Si2–O10", "group": "O", "length_ang": 1.556, "bond_order": 1.01, "charge": -1.05, "hydrogen_bonds_accepted": 2, "angle_from_the_leaving_atom": 64}]}, {"point": "saddle 3", "what": "Between the two ends of its descents, H21 moves from O9 to Si5.", "unstable_mode_per_cm": "646i", "that_mode_mostly_changes": ["Si5–H21", "O9–H21"], "free_energy_at_25_C_kJ_per_mol": {"ωB97M-V": -24.2, "PBE0-D3(BJ)": -26.3, "r²SCAN-D4": -38.6, "LC-ωPBE-D3(BJ)": -6.1, "ωB97M-V in C-PCM": -29.2}, "energy_without_thermal_terms_by_ωB97M-V_kJ_per_mol": -87.7, "note": "By ωB97M-V, with the thermal terms, it lies under a neighbouring minimum, and so is no barrier from that side.", "centre": "Si2", "centre's_charge": 2.05, "centre's_neighbours": [{"atoms": "Si2–Si5", "group": "SiH(Si)(Si), which leaves", "length_ang": 4.682, "bond_order": 0, "charge": -0.3}, {"atoms": "Si2–F1", "group": "F", "length_ang": 1.607, "bond_order": 0.62, "charge": -0.59, "hydrogen_bonds_accepted": 0, "angle_from_the_leaving_atom": 105}, {"atoms": "Si2–F3", "group": "F", "length_ang": 1.606, "bond_order": 0.62, "charge": -0.59, "hydrogen_bonds_accepted": 0, "angle_from_the_leaving_atom": 59}, {"atoms": "Si2–F4", "group": "F", "length_ang": 1.609, "bond_order": 0.62, "charge": -0.59, "hydrogen_bonds_accepted": 0, "angle_from_the_leaving_atom": 149}, {"atoms": "Si2–O10", "group": "O", "length_ang": 1.553, "bond_order": 1.04, "charge": -1.07, "hydrogen_bonds_accepted": 2, "angle_from_the_leaving_atom": 62}], "other_changing_bonds": [{"atoms": "Si5–H21", "length_ang": 1.935, "bond_order": 0.42}, {"atoms": "O9–H21", "length_ang": 1.157, "bond_order": 0.48}]}, {"point": "the products' complex", "molecules": "SiH₂O₂F₃⁻ + Si₃H₈ + 2 H₂O", "free_energy_at_25_C_kJ_per_mol": {"ωB97M-V": -173.9, "PBE0-D3(BJ)": -146.2, "r²SCAN-D4": -163.1, "LC-ωPBE-D3(BJ)": -158.7, "ωB97M-V in C-PCM": -173.6}, "energy_without_thermal_terms_by_ωB97M-V_kJ_per_mol": -249.8, "centre": "Si2", "centre's_charge": 2.0, "centre's_neighbours": [{"atoms": "Si2–Si5", "group": "SiH₂(Si)(Si), which leaves", "length_ang": 4.59, "bond_order": 0, "charge": 0.2}, {"atoms": "Si2–F1", "group": "F", "length_ang": 1.714, "bond_order": 0.5, "charge": -0.65, "hydrogen_bonds_accepted": 0}, {"atoms": "Si2–F3", "group": "F", "length_ang": 1.691, "bond_order": 0.51, "charge": -0.66, "hydrogen_bonds_accepted": 0}, {"atoms": "Si2–F4", "group": "F", "length_ang": 1.644, "bond_order": 0.59, "charge": -0.61, "hydrogen_bonds_accepted": 0}, {"atoms": "Si2–O8", "group": "OH", "length_ang": 1.677, "bond_order": 0.68, "charge": -0.88, "hydrogen_bonds_accepted": 1}, {"atoms": "Si2–O9", "group": "OH", "length_ang": 1.676, "bond_order": 0.69, "charge": -0.89, "hydrogen_bonds_accepted": 1}], "imaginary_modes_counted_as_real_per_cm": ["16i"]}], "barrier": {"at_25_C_kJ_per_mol": {"ωB97M-V": 53.2, "PBE0-D3(BJ)": 51.4, "r²SCAN-D4": 49.5, "LC-ωPBE-D3(BJ)": 70.9, "ωB97M-V in C-PCM": 54.8}, "range_over_the_methods_kJ_per_mol": 21.4, "that_range_as_percent_of_ωB97M-V's_barrier": 40, "by_ωB97M-V_it_runs": "from intermediate 1 to intermediate 3", "its_parts_by_ωB97M-V_kJ_per_mol": {"energy_in_a_vacuum": 10.9, "the_continuum": 45.8, "zero_point_energy": -5.9, "thermal_enthalpy": -2.5, "minus_T_times_entropy": 5.0}, "the_same_rise_by_the_structures'_B3LYP-D4_kJ_per_mol": 59.4}, "rates": [{"celsius": 25, "barrier_by_ωB97M-V_kJ_per_mol": 53.2, "log10_of_the_rate_per_second_with_1_mol_per_L_of_etchant": {"ωB97M-V": 3.5, "PBE0-D3(BJ)": 3.8, "r²SCAN-D4": 4.1, "LC-ωPBE-D3(BJ)": 0.4, "ωB97M-V in C-PCM": 3.2}}, {"celsius": 80, "barrier_by_ωB97M-V_kJ_per_mol": 54.4, "log10_of_the_rate_per_second_with_1_mol_per_L_of_etchant": {"ωB97M-V": 4.8, "PBE0-D3(BJ)": 5.2, "r²SCAN-D4": 5.5, "LC-ωPBE-D3(BJ)": 2.2, "ωB97M-V in C-PCM": 4.6}}], "no_reactants'_complex": "By ωB97M-V at 25 °C, the lowest that was found lies above both the separate reactants and a saddle or held point that leads on from it, so it's left out, and the path starts from the separate reactants.", "another_path": {"mechanism": "associative: the centre takes a new group, and the bond breaks afterwards", "points": [{"point": "held point 2", "what": "No lower saddle was found for this part, in which Si2–O10 forms. In its place this is the structure relaxed with Si2–O10 held apart, from which DFT falls to the bonded side when it's let go.", "force_left_on_that_bond_eV_per_ang": 0.08, "free_energy_at_25_C_kJ_per_mol": {"ωB97M-V": 39.0, "PBE0-D3(BJ)": 45.7, "r²SCAN-D4": 37.8, "LC-ωPBE-D3(BJ)": 46.3, "ωB97M-V in C-PCM": 41.2}, "energy_without_thermal_terms_by_ωB97M-V_kJ_per_mol": -28.3, "centre": "Si2", "centre's_charge": 1.7, "centre's_neighbours": [{"atoms": "Si2–Si5", "group": "SiH(Si)(Si), which leaves", "length_ang": 2.324, "bond_order": 0.93, "charge": -0.06}, {"atoms": "Si2–F1", "group": "F", "length_ang": 1.61, "bond_order": 0.64, "charge": -0.58, "hydrogen_bonds_accepted": 0, "angle_from_the_leaving_atom": 113}, {"atoms": "Si2–F3", "group": "F", "length_ang": 1.609, "bond_order": 0.64, "charge": -0.57, "hydrogen_bonds_accepted": 0, "angle_from_the_leaving_atom": 115}, {"atoms": "Si2–F4", "group": "F", "length_ang": 1.604, "bond_order": 0.65, "charge": -0.57, "hydrogen_bonds_accepted": 0, "angle_from_the_leaving_atom": 116}, {"atoms": "Si2–O10", "group": "OH₂", "length_ang": 3.367, "bond_order": 0, "charge": -0.83, "hydrogen_bonds_accepted": 0, "angle_from_the_leaving_atom": 62}]}, {"point": "intermediate 4", "what": "an adduct", "molecules": "Si₄H₉OF₃ + OH⁻ + 2 H₂O", "free_energy_at_25_C_kJ_per_mol": {"ωB97M-V": 17.2, "PBE0-D3(BJ)": 12.9, "r²SCAN-D4": 4.2, "LC-ωPBE-D3(BJ)": 15.2, "ωB97M-V in C-PCM": 16.2}, "energy_without_thermal_terms_by_ωB97M-V_kJ_per_mol": -53.7, "centre": "Si2", "centre's_charge": 1.69, "centre's_neighbours": [{"atoms": "Si2–Si5", "group": "SiH(Si)(Si), which leaves", "length_ang": 2.343, "bond_order": 0.88, "charge": -0.1}, {"atoms": "Si2–F1", "group": "F", "length_ang": 1.638, "bond_order": 0.6, "charge": -0.6, "hydrogen_bonds_accepted": 0, "angle_from_the_leaving_atom": 122}, {"atoms": "Si2–F3", "group": "F", "length_ang": 1.64, "bond_order": 0.59, "charge": -0.6, "hydrogen_bonds_accepted": 0, "angle_from_the_leaving_atom": 121}, {"atoms": "Si2–F4", "group": "F", "length_ang": 1.698, "bond_order": 0.52, "charge": -0.64, "hydrogen_bonds_accepted": 0, "angle_from_the_leaving_atom": 91}, {"atoms": "Si2–O9", "group": "OH₂", "length_ang": 1.864, "bond_order": 0.43, "charge": -0.75, "hydrogen_bonds_accepted": 0, "angle_from_the_leaving_atom": 95}]}, {"point": "saddle 4", "what": "Between the two ends of its descents, H20 moves from O9 to O11 and H24 moves from O11 to O8.", "unstable_mode_per_cm": "312i", "that_mode_mostly_changes": ["O8–H24", "O11–H24"], "free_energy_at_25_C_kJ_per_mol": {"ωB97M-V": 14.6, "PBE0-D3(BJ)": 9.2, "r²SCAN-D4": -0.2, "LC-ωPBE-D3(BJ)": 11.8, "ωB97M-V in C-PCM": 12.9}, "energy_without_thermal_terms_by_ωB97M-V_kJ_per_mol": -53.0, "note": "By ωB97M-V, with the thermal terms, it lies under a neighbouring minimum, and so is no barrier from that side.", "centre": "Si2", "centre's_charge": 1.69, "centre's_neighbours": [{"atoms": "Si2–Si5", "group": "SiH(Si)(Si), which leaves", "length_ang": 2.343, "bond_order": 0.87, "charge": -0.1}, {"atoms": "Si2–F1", "group": "F", "length_ang": 1.639, "bond_order": 0.6, "charge": -0.6, "hydrogen_bonds_accepted": 0, "angle_from_the_leaving_atom": 122}, {"atoms": "Si2–F3", "group": "F", "length_ang": 1.641, "bond_order": 0.59, "charge": -0.6, "hydrogen_bonds_accepted": 0, "angle_from_the_leaving_atom": 121}, {"atoms": "Si2–F4", "group": "F", "length_ang": 1.7, "bond_order": 0.51, "charge": -0.64, "hydrogen_bonds_accepted": 0, "angle_from_the_leaving_atom": 91}, {"atoms": "Si2–O9", "group": "OH₂", "length_ang": 1.854, "bond_order": 0.44, "charge": -0.76, "hydrogen_bonds_accepted": 0, "angle_from_the_leaving_atom": 95}], "other_changing_bonds": [{"atoms": "O8–H24", "length_ang": 1.354, "bond_order": 0.33}, {"atoms": "O9–H20", "length_ang": 1.058, "bond_order": 0.6}, {"atoms": "O11–H20", "length_ang": 1.455, "bond_order": 0.24}, {"atoms": "O11–H24", "length_ang": 1.111, "bond_order": 0.54}]}, "intermediate 1", "saddle 1", "intermediate 2", "saddle 2", "intermediate 3", "saddle 3", "the products' complex"], "barrier_at_25_C_kJ_per_mol": {"ωB97M-V": 53.2, "PBE0-D3(BJ)": 51.4, "r²SCAN-D4": 49.5, "LC-ωPBE-D3(BJ)": 70.9, "ωB97M-V in C-PCM": 54.8}}, "net_reaction": {"about": "That bond's reaction with the neutral reagent, between separate molecules in the continuum with no explicit water, each at 1 mol/L but for water, which is pure. Against eight measured equilibria, ωB97M-V's net reactions are 28 kJ/mol (109%) too favourable for the four in which HF replaces a borate's OH, and 6 (47%) off on average for the rest.", "smiles": "F[Si](F)(F)[SiH]([SiH3])[SiH3] + O >> O[Si](F)(F)F + [SiH3][SiH2][SiH3]", "free_energy_at_25_C_kJ_per_mol": {"ωB97M-V": -111.4, "PBE0-D3(BJ)": -94.4, "r²SCAN-D4": -109.8, "LC-ωPBE-D3(BJ)": -97.7, "CCSD(T)": -112.3, "ωB97M-V in C-PCM": -116.3}, "energy_without_thermal_terms_by_ωB97M-V_kJ_per_mol": -90.7}, "other_saddles_or_held_points": {"about": "These are the structures' own B3LYP-D4 energies, with no thermal terms, above the separate reactants. None is on the paths above.", "list": [{"between": ["intermediate 1", "an adduct"], "is_a_saddle": true, "energy_kJ_per_mol": -102.5, "changing_bonds_ang": ["Si–O 2.37"]}, {"between": ["the products' complex", "an intermediate with the bond broken and a new group on the centre"], "is_a_saddle": true, "energy_kJ_per_mol": -89.5, "changing_bonds_ang": ["Si–H 1.91", "O–H 1.17"]}, {"between": ["an intermediate with the bond broken and a new group on the centre", "an adduct"], "is_a_saddle": true, "energy_kJ_per_mol": -56.5, "changing_bonds_ang": ["Si–Si 3.38"]}, {"between": ["the products' complex", "intermediate 1"], "is_a_saddle": true, "energy_kJ_per_mol": -51.4, "changing_bonds_ang": ["Si–Si 3.27", "Si–O 1.84", "Si–H 2.40"]}]}, "starts_in_the_search": 7293, "series": ["SiF₃ bound to a larger piece of Si or SiGe, in which what changes is the group that leaves", "SiF₃–SiH(SiH₃)₂ with each etchant"], "structures_ang": {"the separate cluster": ["F -1.877 -1.024 -1.741", "Si -0.274 -1.018 -1.811", "F 0.135 -2.561 -1.978", "F 0.072 -0.350 -3.229", "Si 0.701 0.040 0.011", "Si 0.075 -1.179 1.920", "Si -0.079 2.257 0.021", "H 2.165 -0.032 -0.237", "H 0.531 -2.586 1.795", "H -1.403 -1.144 2.047", "H 0.693 -0.558 3.118", "H 0.526 2.979 1.167", "H -1.556 2.243 0.164", "H 0.292 2.932 -1.248"], "held point 1": ["F -3.029 -1.409 -2.063", "Si -1.834 -0.682 -1.267", "F -1.240 0.353 -2.345", "F -2.592 0.244 -0.195", "Si -0.313 -2.186 -0.362", "Si 1.613 -2.219 -1.708", "Si 0.074 -1.639 1.889", "O 1.108 2.381 3.039", "O 1.081 0.575 -0.148", "O -0.432 2.396 0.922", "O -0.833 3.366 -1.484", "H -1.031 -3.489 -0.461", "H 1.607 -1.091 -2.672", "H 2.819 -2.125 -0.848", "H 1.670 -3.493 -2.471", "H 1.527 -1.480 2.133", "H -0.431 -2.744 2.747", "H -0.637 -0.394 2.263", "H 1.570 1.531 2.997", "H 1.244 0.900 -1.045", "H 0.479 1.283 0.273", "H 0.499 2.382 2.226", "H -1.263 1.960 1.159", "H -0.690 3.001 -0.548", "H -0.965 2.577 -2.030"], "intermediate 1": ["F 1.105 -3.199 1.074", "Si 0.582 -1.828 0.309", "F 0.407 -1.075 1.866", "F 0.818 -2.610 -1.204", "Si 2.026 -0.069 -0.271", "Si 3.645 0.283 1.387", "Si 0.747 1.894 -0.401", "O -1.063 -1.747 0.017", "O -3.297 1.233 -0.908", "O -1.985 -0.720 -2.319", "O -2.654 -0.025 1.456", "H 2.728 -0.234 -1.578", "H 4.381 -0.971 1.710", "H 4.654 1.297 0.971", "H 3.009 0.769 2.642", "H -0.228 1.837 -1.524", "H -0.023 2.088 0.858", "H 1.591 3.105 -0.605", "H -1.628 -1.185 -1.519", "H -1.582 -1.193 0.651", "H -2.800 2.056 -1.031", "H -2.576 -1.359 -2.744", "H -2.846 0.575 -1.495", "H -2.901 0.512 0.661", "H -2.110 0.567 1.997"], "saddle 1": ["F 3.204 -0.557 1.264", "Si 2.859 0.711 0.350", "F 2.328 1.929 1.241", "F 4.362 1.240 0.061", "Si 0.093 -0.559 1.374", "Si 0.295 -2.768 0.588", "Si -2.264 -0.525 1.273", "O 2.308 0.502 -1.127", "O -1.724 1.637 -2.117", "O 0.132 -0.344 -2.253", "O -0.551 2.621 0.145", "H 0.233 -0.849 2.858", "H -0.137 -2.862 -0.846", "H 1.701 -3.279 0.591", "H -0.501 -3.832 1.280", "H -2.996 -1.627 1.978", "H -2.751 -0.589 -0.140", "H -2.858 0.734 1.827", "H 1.410 0.157 -1.434", "H -1.164 2.940 0.826", "H -1.360 2.080 -1.310", "H -0.249 -1.156 -1.883", "H -0.592 0.335 -2.222", "H -0.184 1.786 0.515", "H -1.595 2.274 -2.837"], "intermediate 2": ["F 0.487 2.242 0.321", "Si 0.295 1.991 1.879", "F 0.885 3.279 2.608", "F -1.271 2.056 2.155", "Si -1.031 -1.273 -0.861", "Si -1.985 -1.917 1.195", "Si -2.642 0.363 -1.385", "O 0.970 0.667 2.407", "O 3.579 0.423 -0.651", "O 1.907 -1.096 0.870", "O 1.434 0.625 -2.332", "H -1.599 -2.401 -1.707", "H -3.429 -2.319 1.193", "H -1.275 -3.080 1.819", "H -1.894 -0.826 2.213", "H -4.089 -0.019 -1.288", "H -2.508 1.566 -0.507", "H -2.489 0.889 -2.780", "H 1.363 -0.074 1.789", "H 1.543 0.224 -3.209", "H 4.310 -0.043 -1.085", "H 2.598 -0.616 0.342", "H 1.160 -1.224 0.231", "H 2.886 0.530 -1.351", "H 0.792 0.030 -1.867"], "saddle 2": ["F 1.743 1.435 -1.741", "Si 0.261 1.620 -2.304", "F -0.007 0.350 -3.232", "F 0.374 2.857 -3.308", "Si -0.247 -2.158 0.047", "Si 1.129 -1.103 1.642", "Si 1.489 -2.711 -1.447", "O -0.816 1.851 -1.188", "O -0.156 2.714 1.390", "O -2.396 0.294 -0.239", "O -2.253 1.180 2.294", "H -0.350 -3.510 0.738", "H 1.620 0.223 1.147", "H 0.388 -0.778 2.905", "H 2.370 -1.803 2.114", "H 2.151 -1.495 -2.010", "H 2.618 -3.543 -0.914", "H 1.010 -3.470 -2.648", "H -1.596 1.092 -0.759", "H -0.320 2.475 0.450", "H 0.675 2.264 1.610", "H -1.872 -0.573 -0.219", "H -2.441 0.575 0.722", "H -1.466 1.748 2.096", "H -1.909 0.467 2.855"], "intermediate 3": ["F -2.163 0.842 -2.691", "Si -0.997 -0.259 -2.721", "F 0.359 0.593 -2.799", "F -1.125 -0.889 -4.193", "Si 1.641 0.658 1.093", "Si 2.974 2.241 -0.026", "Si -0.367 1.884 1.023", "O -0.894 -3.040 1.759", "O 0.724 -2.169 -0.087", "O -1.062 -1.300 -1.565", "O -2.685 -1.336 0.613", "H 2.057 0.974 2.519", "H 2.585 2.358 -1.466", "H 2.957 3.649 0.489", "H 4.424 1.868 -0.048", "H -1.491 1.191 1.737", "H -0.857 2.038 -0.381", "H -0.377 3.274 1.585", "H -1.624 -2.429 1.471", "H 0.181 -2.568 0.678", "H 1.149 -1.301 0.309", "H -0.645 -2.744 2.649", "H -0.011 -1.810 -0.772", "H -2.606 -0.468 1.041", "H -2.148 -1.256 -0.218"], "saddle 3": ["F -2.415 0.917 -2.516", "Si -1.215 -0.140 -2.666", "F 0.099 0.775 -2.791", "F -1.407 -0.702 -4.161", "Si 1.567 0.622 1.022", "Si 3.050 2.055 -0.105", "Si -0.360 1.970 1.042", "O -0.772 -3.094 1.749", "O 0.768 -2.104 -0.180", "O -1.170 -1.231 -1.562", "O -2.623 -1.381 0.703", "H 2.043 0.779 2.450", "H 4.447 1.520 -0.135", "H 2.655 2.220 -1.537", "H 3.174 3.446 0.435", "H -1.503 1.313 1.753", "H -0.856 2.220 -0.344", "H -0.238 3.323 1.670", "H -1.508 -2.476 1.497", "H 0.283 -2.556 0.578", "H 1.157 -1.119 0.284", "H -0.485 -2.805 2.629", "H 0.010 -1.774 -0.803", "H -2.568 -0.517 1.141", "H -2.134 -1.263 -0.154"], "the products' complex": ["F 1.689 1.147 1.495", "Si 1.886 1.768 -0.090", "F 2.095 2.410 -1.640", "F 2.908 2.906 0.514", "Si -0.378 -1.969 1.316", "Si -0.904 -0.315 2.895", "Si -2.002 -1.998 -0.378", "O 0.250 2.125 -0.191", "O 2.522 0.314 -0.626", "O -0.921 1.435 -2.593", "O 0.893 -0.745 -2.718", "H -0.373 -3.295 1.996", "H -2.131 -0.734 3.626", "H -1.205 0.981 2.233", "H 0.182 -0.114 3.889", "H -2.181 -0.643 -0.956", "H -1.639 -2.940 -1.470", "H -3.303 -2.431 0.200", "H -1.811 1.102 -2.403", "H -0.262 1.865 0.589", "H 2.558 -0.368 0.061", "H -0.571 1.727 -1.718", "H 0.214 -0.037 -2.749", "H 1.510 -0.438 -2.021", "H 0.973 -1.754 0.738"], "held point 2": ["F -2.575 -1.963 -1.889", "Si -1.358 -1.217 -1.145", "F -0.050 -1.910 -1.776", "F -1.375 0.259 -1.775", "Si -1.510 -1.337 1.171", "Si -2.013 0.793 2.022", "Si 0.465 -2.280 2.025", "O 0.482 2.893 -0.743", "O 2.530 -0.286 -1.403", "O 0.875 0.536 0.666", "O 1.638 1.732 -2.709", "H -2.658 -2.264 1.387", "H -1.994 1.815 0.948", "H -1.030 1.159 3.071", "H -3.370 0.775 2.631", "H 0.966 -1.457 3.153", "H 0.176 -3.647 2.533", "H 1.509 -2.382 0.978", "H 0.942 2.473 -1.572", "H 2.080 -1.058 -1.777", "H 2.204 0.516 -1.971", "H 1.509 0.151 0.015", "H 0.653 1.404 0.255", "H -0.441 3.027 -1.000", "H 2.345 2.268 -3.094"], "intermediate 4": ["F 2.191 1.020 -2.053", "Si 1.829 0.608 -0.509", "F 2.974 -0.223 0.320", "F 2.459 2.077 0.062", "Si -0.260 1.063 0.448", "Si -0.105 0.546 2.731", "Si -0.764 3.340 0.220", "O -1.691 -2.917 -1.024", "O 1.323 -1.049 -1.198", "O 0.430 -2.884 0.333", "O -0.707 -1.336 -2.734", "H -1.350 0.239 -0.142", "H 0.148 -0.908 2.925", "H -1.355 0.899 3.456", "H 1.020 1.301 3.344", "H -0.611 3.785 -1.192", "H -2.163 3.621 0.643", "H 0.148 4.153 1.066", "H -2.422 -2.502 -0.544", "H 0.553 -1.066 -1.879", "H 1.054 -1.772 -0.511", "H -0.504 -2.915 -0.166", "H 0.246 -2.573 1.232", "H -1.189 -1.969 -2.043", "H -1.254 -0.538 -2.786"], "saddle 4": ["F 2.167 1.012 -2.071", "Si 1.819 0.603 -0.522", "F 2.978 -0.210 0.308", "F 2.446 2.083 0.033", "Si -0.261 1.058 0.456", "Si -0.081 0.554 2.740", "Si -0.776 3.333 0.228", "O -1.700 -2.882 -1.101", "O 1.317 -1.050 -1.195", "O 0.404 -2.905 0.370", "O -0.654 -1.343 -2.710", "H -1.358 0.230 -0.116", "H 0.186 -0.897 2.938", "H -1.326 0.899 3.476", "H 1.044 1.319 3.339", "H -0.628 3.779 -1.184", "H -2.175 3.610 0.652", "H 0.134 4.151 1.071", "H -2.444 -2.447 -0.659", "H 0.517 -1.088 -1.885", "H 1.067 -1.756 -0.505", "H -0.494 -2.920 -0.145", "H 0.195 -2.589 1.262", "H -1.191 -2.012 -2.004", "H -1.184 -0.534 -2.775"]}, "run_times": ["search by a learned potential (OrbMol-v2) plus a model of solvation (25 atoms): 638 s on 32 vCPUs (Intel Xeon).", "convergence of saddles, with the descents to their ends, by B3LYP-D4 in C-PCM water, in PySCF, 11 runs (25 atoms): 358 to 751 s each on 8 vCPUs (AMD EPYC, Intel Xeon).", "relaxation of the lowest candidates by B3LYP-D4 in C-PCM water, in PySCF, 8 runs (14 to 25 atoms): 44 to 518 s each on 8 vCPUs (AMD EPYC, Intel Xeon).", "vibrations by B3LYP-D4 in C-PCM water, in PySCF, 13 runs (14 to 25 atoms): 191 to 1,214 s each on 16 vCPUs (AMD EPYC, Intel Xeon).", "def2-TZVPD single points in PySCF, in four functionals in SMD water, and in ωB97M-V also in C-PCM and a vacuum, 19 runs (3 to 25 atoms): 18 to 1,425 s each on 4 vCPUs (AMD EPYC, Intel Xeon).", "search by a learned potential (OrbMol-v2) plus a model of solvation, 3 runs (11 to 14 atoms): 23 to 298 s each on 16 vCPUs (AMD EPYC).", "relaxation of the lowest candidates by B3LYP-D4 in C-PCM water, in PySCF, 4 runs (3 to 11 atoms): 16 to 108 s each on 4 vCPUs (AMD EPYC).", "vibrations by B3LYP-D4 in C-PCM water, in PySCF, 4 runs (3 to 11 atoms): 7 to 121 s each on 4 vCPUs (AMD EPYC).", "search by a learned potential (OrbMol-v2) plus a model of solvation, 2 runs (3 to 6 atoms): 10 to 93 s each on 4 vCPUs (AMD EPYC)."]}